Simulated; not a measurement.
{"formula": "Cs2TlRh3F12", "space_group": "R-3m", "property": "effective masses", "method": {"name": "r²SCAN without spin–orbit coupling or phonons, as the bare bands' conductivity masses, averaged over each edge's carriers at 300 K", "program": "The DFT code and BoltzTraP2 26.3.1"}, "notes": ["A carrier's mass is the harmonic mean over directions.", "The distance to the next band is the least at one k-point, among the states within 0.1 eV of the edge.", "Spin–orbit coupling on its heavy atoms can change the masses markedly.", "Values are capped at 50 mₑ. A heavier mass is only rough, and the interpolation's noise can make it far too light.", "Coordinates of k are in the reciprocal axes of the conventional cell.", "The remaining notes are on the crystal's structure and ground state.", "In our tests on compounds of Rh, Ir, Pd, Pt or Au with oxygen or a halogen, the gap in r²SCAN was typically 30 to 50% narrower than HSE06's, which may itself be too wide."], "caution": "Some of these results are doubtful; see the notes after them.", "structure": {"cell": {"a": 7.393, "c": 19.586}, "sites": [["Cs", "6c", 0, 0, 0.3819], ["Tl", "3a", 0, 0, 0], ["Rh", "9d", 0.5, 0, 0.5], ["F", "18h", 0.1354, 0.8646, 0.1501], ["F", "18h", 0.1439, 0.8561, 0.7343]], "relaxed_in": "r²SCAN", "starting_structure": "a calculated one from the Alexandria database"}, "values": {"electron_mass_mₑ": 4.6, "electron_masses_by_direction_mₑ": {"in the ab plane": 3.1, "along c": "over 50"}, "electron_density_of_states_mass_mₑ": 11, "effective_density_of_conduction_states_at_300_K_per_cm3": 9.5e+20, "conduction_bottom_at": "zone-boundary point k = (0, 0, 1.5)", "distance_to_the_next_conduction_band_eV": 0.0, "hole_mass_mₑ": 6.0, "hole_masses_by_direction_mₑ": {"in the ab plane": 11, "along c": 3.2}, "hole_density_of_states_mass_mₑ": 7.0, "effective_density_of_valence_states_at_300_K_per_cm3": 4.7e+20, "valence_top_at": "Γ", "distance_to_the_next_valence_band_eV": 0.1}, "ground_state": {"method": "r²SCAN", "program": "dft", "energy_above_hull_meV_per_atom": 0, "magnetic_order": "none"}, "notes_on_the_results": {"notes": ["The conduction band comes within 0.02 eV of its bottom at Γ too.", "Electrons, whose edge lies at the zone-boundary point k = (0, 0, 1.5): 3.07 mₑ in the ab plane and 340 along c, with a harmonic mean of 4.59. Their band comes within 0.02 eV of that edge at Γ, where the gap counts as direct. Their density-of-states mass, with all bands and valleys, is 11.3 mₑ. Two bands meet at the edge, to within 5 meV.", "The gap of these bands, 1.30 eV, is well under HSE06's with spin–orbit coupling, 2.79, but HSE06 can overstate the gaps of such compounds, so either may be the nearer."], "on_the_method": {"known_error": "We have no test on bands as narrow as its electrons' and holes', whose masses depend strongly on the functional, and whose real carriers often hop as small polarons."}}, "run_times": {"this_property": ["r²SCAN single point with band energies, 2 runs (18 atoms, 3×3×3 k-mesh): 9 s (bands at 1 k-point) and 20 s (bands at 32 k-points) on 4 vCPUs (Intel Xeon).", "r²SCAN single point with band energies, 3 runs (18 atoms, 3×3×3 k-mesh): from 9 s (bands at 188 k-points) to 35 s (bands at 320 k-points) on 16 vCPUs, summing to 73 s.", "BoltzTraP2, band interpolation and Boltzmann transport (18 atoms, 7 bands, 188 irreducible k-points): 6 s on 4 vCPUs (Intel Xeon).", "Together these used 22 vCPU-minutes."]}}